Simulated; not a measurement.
{"material": "amorphous SiO₂/largely crystalline HfO₂ with an oxide layer of 50% Ge and 50% Li, at 3.6×10¹⁴ cations/cm²", "family": "thinner and thicker dipole layers between amorphous silica and largely crystalline hafnia", "design": {"dopant": "Li", "codopant": "Ge", "share": 50, "cations": 4}, "added_cations_1e14_per_cm2": {"Ge": 1.81, "Li": 1.81}, "method": "Learned potentials made this structure. NEP89 quenched the two films, and PET-MAD relaxed them, and then, with every mass set to 25 u, melted the middle of the stack at 5000 K, held it at 3200 K for 4.5 ps, cooled it to 1400 K in 9 ps and then to 100 K, and relaxed it. r²SCAN at 500 eV (PAW, Γ point, dipole correction) then relaxed it for up to 12 steps, towards 0.12 eV/Å. Atoms tagged 0 stayed where the potentials put them, and those tagged 2 moved as one body. The undoped stacks' and crystalline oxides' values were calculated beforehand in the DFT code, with the same PAW files. A threshold shift is the vacuum step of a blank, which is the same stack with a layer of HfO₂, less this stack's. The blank's layer has as many cations as this one. What HSE06 adds to the blank is taken from a blank with eight. No cell was tested for whether bonds still join the silica to the hafnia.", "check_against_measurements": "At this dose the method failed its check. With La, Al and Y, mean shifts from the blank were 0.165 V off, where predicting no shift gives 0.166, though the three came out in the measured order. From the stack with no layer, which wasn't the check's zero, they were 0.05 V off. The measured values were interpolated or scaled from other doses, and the other elements and quantities are unchecked at this one. No measured shift was compared for Ge. No measured shift was compared for Li.", "limits": "There is no silicon channel, gate metal or fixed charge, and the layer was put at the interface by hand. The potentials have no explicit long-range electrostatics. PET-MAD's energies favour large dipoles more than r²SCAN's do, so it probably exaggerates differences between layers. The slab's free faces can set its gap. The melt's height is fixed by an assumed volume for each oxide, which the added thickness mostly repeats.", "note": "This is one small glass. Its step scatters from glass to glass by 0.6 to 1.2 V, depending on the layer, so only the mean of many is a prediction. A state's shares are as the DFT code divides it among the atoms, and another division would give other shares.", "zero_of_the_shifts": "The blank only adds HfO₂ to HfO₂, which should shift nothing, yet its vacuum step lies 0.21 ± 0.05 V from that of the stack with no layer, for an unknown cause. So the zero of these shifts is unsure by about that much, and those from the blank were mostly more negative than the measured ones.", "threshold_shift_of_all_cells_V": {"mean": -0.476, "standard_error": 0.076, "cells": 126, "mean_from_the_stack_with_no_layer": -0.257}, "r2SCAN": {"vacuum_step_hafnia_less_silica_eV": -1.784, "slab_gap_eV": 3.257, "highest_filled_state_shares": {"Si": 0.05, "O": 0.93, "Hf": 0.0, "Li": 0.02, "Ge": 0.0}, "lowest_empty_state_shares": {"Si": 0.0, "O": 0.41, "Hf": 0.58, "Li": 0.0, "Ge": 0.01}, "threshold_shift_V": -0.38, "largest_force_left_eV_per_angstrom": 0.091, "dopants": {"Ge": {"effective_coordination_number": 4.25, "oxygen_bond_angstrom": 1.783, "share_of_its_oxygens_on_Si": 0.67, "share_of_its_oxygens_on_Hf": 0.33}, "Li": {"effective_coordination_number": 2.98, "oxygen_bond_angstrom": 1.896, "share_of_its_oxygens_on_Si": 0.83, "share_of_its_oxygens_on_Hf": 0.33}}, "Si_O_Si_bridges": 40, "oxygens_on_one_Si": 16, "O_O_bonds": 0}, "structure_from_the_learned_potentials": {"cell_angstrom": [10.5, 10.5, 27.0], "elements": "Si Si O O Si O Si O O O O O Si O O O Si O O O O Si O O Si O O O O O Si O O O O O O Si O O Si O O O Si O O O O O O Si O Si O O O Si O Si Si O Si Si Si Si Si O Si O Si O O O O Hf O Hf O O Hf O O Hf Hf Hf O Hf Hf O Hf O O O O O O O O Hf Hf O O O Hf Hf O Hf O O O O O Hf O O Hf Hf O O O Hf O O O O O Hf O O O Hf Hf O O O O Hf Hf Hf O O O O Li Ge O O Ge O O O Li", "tags": "111011001010100101001111001110011000111011100111001000000111101000000110222122221111121121111222212122212212221121122211112111211122212211212121111111111", "positions_angstrom": [[0.55, 8.399, 10.609], [8.534, 4.058, 12.696], [9.766, 7.79, 9.752], [8.092, 8.083, 7.624], [0.291, 3.109, 8.912], [5.61, 8.175, 12.238], [3.524, 4.917, 7.65], [3.116, 3.634, 6.705], [10.424, 2.052, 10.101], [4.098, 6.416, 5.158], [4.308, 3.219, 11.231], [0.769, 2.7, 5.729], [10.253, 2.007, 11.67], [2.774, 8.664, 6.128], [2.64, 6.227, 7.291], [7.69, 1.365, 9.523], [5.498, 5.743, 5.79], [0.489, 4.557, 9.447], [1.29, 6.825, 5.202], [4.812, 10.078, 5.722], [3.863, 8.556, 10.282], [4.428, 4.682, 10.509], [9.996, 3.45, 12.409], [3.538, 0.653, 10.6], [6.309, 0.128, 5.916], [5.06, 5.32, 7.297], [3.252, 7.834, 13.349], [4.024, 5.863, 11.544], [3.389, 4.725, 9.256], [6.863, 2.955, 7.359], [2.055, 2.389, 6.685], [5.188, 2.045, 9.124], [1.47, 9.517, 9.781], [10.346, 6.828, 7.543], [1.585, 2.335, 8.243], [8.13, 5.674, 8.637], [10.448, 9.151, 11.944], [7.541, 0.694, 10.991], [6.048, 1.196, 11.483], [6.619, 6.899, 5.734], [7.636, 1.664, 14.566], [1.041, 1.479, 12.499], [7.457, 6.933, 10.91], [3.594, 10.123, 8.157], [2.75, 7.057, 5.897], [7.931, 4.423, 11.245], [5.886, 4.996, 9.898], [7.553, 9.576, 11.116], [6.418, 1.572, 5.157], [9.166, 7.465, 5.302], [6.175, 1.023, 14.58], [3.431, 10.082, 6.551], [10.021, 4.987, 5.792], [7.791, 7.989, 6.017], [2.642, 0.963, 6.187], [6.151, 4.342, 5.183], [6.517, 0.387, 7.501], [3.996, 7.538, 14.81], [1.544, 7.24, 11.135], [3.063, 9.86, 9.683], [4.741, 1.746, 10.653], [9.66, 3.036, 7.712], [7.393, 5.499, 10.14], [9.029, 7.041, 8.464], [10.364, 6.546, 5.932], [6.956, 3.012, 5.726], [6.589, 1.735, 8.387], [8.534, 3.008, 5.33], [9.867, 3.431, 6.137], [8.839, 1.155, 11.859], [7.179, 8.204, 11.894], [7.341, 9.453, 5.464], [5.86, 7.421, 21.837], [8.252, 9.17, 19.83], [3.052, 0.42, 21.784], [7.688, 5.724, 17.812], [5.531, 2.17, 20.026], [9.669, 0.417, 20.315], [5.86, 0.421, 21.837], [3.003, 9.171, 19.828], [9.889, 9.365, 13.79], [5.245, 2.164, 17.151], [0.776, 0.084, 14.826], [2.969, 2.031, 17.57], [10.064, 0.809, 16.339], [7.004, 9.17, 21.414], [8.13, 2.254, 16.098], [7.081, 2.378, 17.93], [4.418, 7.42, 20.31], [8.649, 5.254, 13.783], [3.253, 8.776, 17.743], [2.441, 3.829, 14.386], [0.379, 7.782, 14.438], [5.531, 5.67, 20.025], [3.002, 2.171, 19.828], [0.61, 0.417, 21.84], [3.002, 5.674, 19.828], [7.024, 7.512, 16.825], [8.3, 3.921, 21.789], [0.16, 7.378, 16.38], [1.756, 5.667, 21.415], [5.86, 3.921, 21.839], [0.281, 9.169, 20.027], [1.444, 8.193, 17.555], [7.005, 5.67, 21.415], [1.755, 2.168, 21.415], [0.692, 5.305, 16.058], [7.005, 2.169, 21.416], [0.61, 3.918, 21.843], [3.051, 3.92, 21.783], [9.284, 7.397, 18.231], [7.18, 4.842, 15.933], [8.252, 2.171, 19.831], [7.326, 6.599, 14.913], [5.411, 6.833, 14.584], [3.052, 7.421, 21.786], [9.668, 7.418, 20.315], [4.419, 3.921, 20.311], [3.957, 0.206, 18.042], [6.677, 10.487, 17.288], [9.106, 4.105, 17.787], [9.326, 4.231, 15.787], [0.28, 5.668, 20.028], [9.013, 6.251, 16.1], [1.194, 1.301, 17.372], [8.759, 0.518, 14.46], [0.28, 2.168, 20.03], [5.087, 0.42, 16.095], [2.926, 3.974, 17.186], [9.426, 9.168, 16.155], [0.612, 7.418, 21.84], [1.757, 9.167, 21.414], [9.668, 3.918, 20.316], [4.111, 8.933, 15.738], [8.301, 7.42, 21.79], [8.301, 0.419, 21.788], [7.702, 2.931, 13.567], [8.091, 9.104, 17.718], [4.42, 0.422, 20.312], [1.697, 1.933, 14.316], [5.53, 9.171, 20.024], [9.204, 0.392, 18.141], [8.252, 5.672, 19.83], [6.526, 4.13, 18.407], [1.44, 7.146, 13.002], [4.015, 7.611, 11.736], [0.07, 2.636, 15.294], [3.261, 1.343, 15.581], [2.382, 4.854, 15.788], [8.001, 8.109, 13.357], [2.997, 6.522, 15.623], [4.43, 7.43, 18.274], [1.595, 5.819, 9.865]]}, "structure_after_r2SCAN": {"cell_angstrom": [10.5, 10.5, 27.0], "elements": "Si Si O O Si O Si O O O O O Si O O O Si O O O O Si O O Si O O O O O Si O O O O O O Si O O Si O O O Si O O O O O O Si O Si O O O Si O Si Si O Si Si Si Si Si O Si O Si O O O O Hf O Hf O O Hf O O Hf Hf Hf O Hf Hf O Hf O O O O O O O O Hf Hf O O O Hf Hf O Hf O O O O O Hf O O Hf Hf O O O Hf O O O O O Hf O O O Hf Hf O O O O Hf Hf Hf O O O O Li Ge O O Ge O O O Li", "tags": "111011001010100101001111001110011000111011100111001000000111101000000110222122221111121121111222212122212212221121122211112111211122212211212121111111111", "positions_angstrom": [[0.525, 8.406, 10.552], [8.267, 3.895, 12.558], [9.75, 7.756, 9.754], [8.092, 8.083, 7.624], [0.264, 3.057, 8.923], [5.254, 7.962, 12.139], [3.524, 4.917, 7.65], [3.116, 3.634, 6.705], [10.279, 1.932, 10.001], [4.098, 6.416, 5.158], [4.255, 3.167, 11.22], [0.769, 2.7, 5.729], [10.102, 1.819, 11.558], [2.774, 8.664, 6.128], [2.64, 6.227, 7.291], [7.655, 1.322, 9.536], [5.498, 5.743, 5.79], [0.447, 4.459, 9.571], [1.29, 6.825, 5.202], [4.812, 10.078, 5.722], [3.755, 8.518, 10.169], [4.326, 4.629, 10.503], [9.717, 3.181, 12.402], [3.468, 0.637, 10.569], [6.309, 0.128, 5.916], [5.06, 5.32, 7.297], [2.825, 7.88, 13.213], [3.8, 5.762, 11.52], [3.314, 4.669, 9.227], [6.863, 2.955, 7.359], [2.055, 2.389, 6.685], [5.175, 2.034, 9.108], [1.392, 9.559, 9.756], [10.346, 6.828, 7.543], [1.585, 2.335, 8.243], [8.13, 5.674, 8.637], [10.384, 8.972, 11.941], [7.411, 0.546, 10.931], [5.964, 1.112, 11.45], [6.619, 6.899, 5.734], [7.016, 1.638, 14.345], [0.934, 1.361, 12.34], [7.302, 6.861, 10.857], [3.594, 10.123, 8.157], [2.75, 7.057, 5.897], [7.882, 4.324, 11.06], [5.771, 4.971, 9.875], [7.267, 9.438, 11.002], [6.418, 1.572, 5.157], [9.166, 7.465, 5.302], [5.507, 1.112, 14.354], [3.431, 10.082, 6.551], [10.021, 4.987, 5.792], [7.791, 7.989, 6.017], [2.642, 0.963, 6.187], [6.151, 4.342, 5.183], [6.517, 0.387, 7.501], [3.428, 7.542, 14.703], [1.605, 7.253, 11.023], [3.006, 9.858, 9.645], [4.68, 1.71, 10.62], [9.66, 3.036, 7.712], [7.291, 5.456, 10.058], [9.029, 7.041, 8.464], [10.364, 6.546, 5.932], [6.956, 3.012, 5.726], [6.589, 1.735, 8.387], [8.534, 3.008, 5.33], [9.867, 3.431, 6.137], [8.792, 0.807, 11.791], [6.799, 8.093, 11.783], [7.341, 9.453, 5.464], [5.06, 7.451, 21.628], [7.453, 9.2, 19.621], [2.253, 0.45, 21.575], [6.966, 5.734, 17.595], [4.731, 2.201, 19.817], [8.87, 0.447, 20.106], [5.06, 0.451, 21.628], [2.203, 9.202, 19.618], [9.38, 9.371, 13.609], [4.588, 2.168, 16.922], [0.125, 0.138, 14.644], [2.298, 2.046, 17.397], [9.381, 0.816, 16.154], [6.204, 9.2, 21.205], [7.478, 2.258, 15.866], [6.402, 2.469, 17.693], [3.618, 7.451, 20.101], [8.269, 5.08, 13.661], [2.549, 8.848, 17.531], [1.801, 3.897, 14.317], [-0.18, 7.806, 14.358], [4.731, 5.7, 19.816], [2.202, 2.202, 19.619], [-0.189, 0.447, 21.631], [2.202, 5.704, 19.619], [6.371, 7.501, 16.577], [7.501, 3.952, 21.58], [-0.498, 7.382, 16.26], [0.956, 5.698, 21.206], [5.06, 3.952, 21.63], [-0.519, 9.199, 19.818], [0.733, 8.294, 17.41], [6.205, 5.7, 21.206], [0.956, 2.198, 21.206], [0.072, 5.306, 16.055], [6.205, 2.2, 21.206], [-0.19, 3.949, 21.634], [2.251, 3.95, 21.574], [8.557, 7.407, 18.04], [6.58, 4.799, 15.704], [7.452, 2.202, 19.622], [6.734, 6.552, 14.698], [4.805, 6.764, 14.526], [2.252, 7.451, 21.577], [8.868, 7.448, 20.106], [3.619, 3.952, 20.102], [3.278, 0.255, 17.876], [5.997, 10.452, 17.008], [8.347, 4.066, 17.667], [8.732, 4.229, 15.658], [-0.52, 5.698, 19.819], [8.37, 6.249, 15.92], [0.523, 1.338, 17.171], [8.061, 0.421, 14.3], [-0.52, 2.199, 19.821], [4.444, 0.452, 15.854], [2.344, 4.008, 17.093], [8.802, 9.18, 15.996], [-0.188, 7.448, 21.631], [0.957, 9.197, 21.205], [8.868, 3.948, 20.107], [3.498, 8.966, 15.575], [7.501, 7.451, 21.581], [7.502, 0.449, 21.579], [7.254, 2.797, 13.245], [7.405, 9.116, 17.491], [3.62, 0.452, 20.103], [1.107, 1.992, 14.199], [4.731, 9.201, 19.815], [8.484, 0.419, 17.944], [7.452, 5.702, 19.621], [5.759, 4.188, 18.162], [0.971, 7.41, 12.927], [3.56, 7.512, 11.6], [-0.586, 2.642, 15.153], [2.602, 1.363, 15.412], [1.768, 4.911, 15.719], [7.586, 8.044, 13.259], [2.34, 6.586, 15.488], [3.666, 7.463, 18.069], [1.6, 5.708, 9.834]]}, "run_times": ["melt and quench of 2 cells with the learned potential PET-MAD, 64 runs (153 atoms): 1,897 to 5,195 s each on 4 vCPUs (AMD EPYC, Intel Xeon).", "r²SCAN relaxation, 127 runs (153 atoms): 91 to 842 s each on 16 vCPUs (AMD EPYC, Intel Xeon).", "HSE06 single point, 4 runs (153 atoms): 380 to 517 s each on 16 vCPUs (AMD EPYC)."]}